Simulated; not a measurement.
{"formula": "Ca2SiSe4", "space_group": "Ama2", "property": "orbital make-up of the electronic states", "method": {"name": "r²SCAN+rVV10, with Löwdin's projections of the states", "program": "our DFT code", "known_error": "In our tests on 61 crystals, our DFT code and VASP agreed within 0.05 eV on a centre and 1 point on a share nine times in ten, but another choice of orbitals often changes a share by 10 to 60% of itself, and typically moves a centre by 0.1 eV, or by 0.3 for an early metal's d and 0.7 for a metal's p."}, "notes": ["Our DFT code projects the states on free atoms' orbitals, made orthogonal by Löwdin's method, and our own script averages over energy, so counts and shares are approximate.", "A shell's centre is the mean energy of the middle 80% of its filled states, over all its element's atoms, and its marks are the means around their 10% and 90% points. Its count includes its share of the bonds, so a formally empty shell has one too.", "Energies are from the valence-band top, and states are counted down to −17 eV. A shell may have gaps between its marks, so its centre is a mean and needn't be a level. Weight in a distant band can pull a mark far out, and the centre too.", "The shares of the highest filled and the lowest empty state are means over any states that are degenerate with them. Those within 0.3 eV can differ, since a flatter band nearby can outweigh that state.", "The rest of the states lies in shells that aren't named, such as most elements' outer s, or in no orbital, as between the atoms. At the lowest empty state it is so large that the named shells are a poor description. Most metals' empty p shells aren't projected on, so their neighbours' counts and shares take in part of that weight.", "The empty d shell of Ca is projected on for the shares, and not for the counts.", "The d shell of Ca is wide enough to take in part of the neighbours' states, so its weight in the filled states can be too high.", "These states are calculated without spin–orbit coupling, which would split Se 4p.", "The remaining notes are on the crystal's structure and ground state.", "The gap in r²SCAN+rVV10 is typically 20 to 30% too narrow, by our tests."], "caution": "The crystal's structure or ground state is in some doubt; see the notes after the results.", "structure": {"cell": {"a": 9.858, "b": 10.199, "c": 7.123}, "sites": [["Ca", "4a", 0, 0, 0], ["Ca", "4b", 0.25, 0.1943, 0.4416], ["Si", "4b", 0.25, 0.2704, 0.958], ["Se", "4b", 0.25, 0.0742, 0.802], ["Se", "4b", 0.25, 0.4324, 0.7368], ["Se", "8c", 0.0618, 0.2766, 0.1411]], "relaxed_in": "r²SCAN+rVV10", "starting_structure": "a calculated one from the Alexandria database"}, "values": {"filled_shells": {"Si 3p": {"electrons_per_atom": 2.3, "centre_eV": null, "lower_mark_eV": null, "upper_mark_eV": -2.3}, "Se 4p": {"electrons_per_atom": 4.9, "centre_eV": -1.98, "lower_mark_eV": -4.5, "upper_mark_eV": -0.5}}, "shares_within_0.3_eV_of_the_valence_band_top_percent": {"Se 4p": 88, "Ca 3d": 10, "the rest": 2}, "shares_within_0.3_eV_of_the_conduction_band_bottom_percent": {"Ca 3d": 35, "Se 4p": 24, "Si 3p": 3, "the rest": 39}, "shares_of_the_highest_filled_state_percent": {"Se 4p": 89, "Ca 3d": 10, "the rest": 1}, "shares_of_the_lowest_empty_state_percent": {"Ca 3d": 31, "Se 4p": 25, "the rest": 44}}, "ground_state": {"method": "r²SCAN+rVV10", "program": "our DFT code", "energy_above_hull_meV_per_atom": 26, "magnetic_order": "none"}, "notes_on_the_results": {"notes": ["Part of Si 3p lies far down, among the s bands, which pull its lower mark down to −12.4 eV, and can pull its centre too, which comes out at −5.93 eV, so neither is given as a value.", "The remaining notes are on the crystal's structure and ground state.", "Another structure of this formula, one from the Materials Project in space group Pnma, lies 17 meV per atom below the crystal."]}, "run_times": {"this_property": ["Our DFT code, r²SCAN+rVV10 single point with density of states, 2 runs (14 atoms, 75 k-points, 600-point k-mesh for the density of states): 57 to 66 s each on 16 vCPUs (AMD EPYC).", "Of these, the runs added for the analysis of the shells (methods run: r²SCAN+rVV10) used 15 vCPU-minutes.", "Of these, the runs added for the analysis of the band edges (methods run: r²SCAN+rVV10) used 18 vCPU-minutes.", "A calculation may also rest on runs that weren't added for it."]}}